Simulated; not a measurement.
{"formula": "BiCu3O4", "space_group": "Pm-3n", "property": "Bader charges", "method": {"name": "r²SCAN+U (U = 3 eV on Cu), with Bader's analysis of the density", "program": "our DFT code", "known_error": "In our tests on over 100 crystals, our DFT code's and VASP's mean charges of an element differed by 0.01 e in the median, and by about 0.3 e at most, in perchlorates, where our DFT code's match a calculation with all the electrons."}, "notes": ["A Bader charge is not an oxidation state: in a salt it's usually smaller, and in an alloy it also counts how the atoms share the space.", "Our own script averages the atoms' charges, and gives any maximum of the density on a bond between two like atoms of a non-metal or metalloid to those atoms.", "Electrons between the atoms, as in an electride, count as an atom's unless the density has a maximum there.", "The values leave out spin–orbit coupling.", "The remaining notes are on the crystal's structure and ground state.", "r²SCAN+U can choose the wrong magnetic order, or give one to a crystal that really has none."], "caution": "The crystal's structure or ground state is in some doubt; see the notes after the results.", "values": {"mean_charges_e": {"Bi": 1.95, "Cu": 0.91, "O": -1.17}, "mean_basin_volumes_Å3": {"Bi": 15.6, "Cu": 11.0, "O": 11.1}}, "structure": {"cell": {"a": 5.711}, "sites": [["Bi", "2a", 0, 0, 0], ["Cu", "6c", 0.25, 0, 0.5], ["O", "8e", 0.25, 0.25, 0.25]], "relaxed_in": "r²SCAN+U (U = 3 eV on Cu)", "starting_structure": "a calculated one from the Alexandria database"}, "ground_state": {"method": "r²SCAN+U", "program": "our DFT code", "energy_above_hull_meV_per_atom": 136, "magnetic_order": "ferromagnetic", "kind_of_order_is_decided_in_this_method": false}, "notes_on_the_results": {"notes": ["The remaining notes are on the crystal's structure and ground state.", "The magnetic order is undecided, since the lowest states are too close to rank with confidence.", "The crystal comes out as a metal with its U, which suits insulators: a U favours moments, and an order of charges or orbitals that would open a gap can be missed."]}, "run_times": {"this_property": ["Our DFT code, r²SCAN+U single point with Bader charges (16 atoms, 500 k-points, spin-polarised): 62 s on 4 vCPUs (AMD EPYC)."]}}